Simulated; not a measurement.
{"formula": "Cr(SO4)2", "space_group": "R3", "property": "relaxed structure and formation energy", "method": {"name": "r²SCAN+U (U = 1 eV on Cr)", "program": "dft", "known_error": "On oxides and halides with a U in our tests, it missed measured formation enthalpies by 0.03 eV per atom and volumes by 1% on average. Its competing phases and elements may have used any of our builds. Put on one zero, their energies agreed within 0.13 meV per atom in nine of ten, but about one magnetic run in fifty ended in another state."}, "notes": ["The hull is built from a list of measured and predicted phases of these elements, in the same method. Most of those were relaxed by a learned potential and then loosely by DFT, which in a few left the potential's cell as it was.", "The energies of the metals with a U, and of O₂, F₂ and Cl₂, each have a shift that is fitted to measured formation enthalpies.", "A label such as Cr1 counts that element's sites, in the structure's order.", "The formation energy is relative to Cr's fitted energy, orthorhombic S₈ and O₂'s fitted energy.", "r²SCAN+U can choose the wrong magnetic order, or give one to a crystal that really has none."], "caution": "Some of these results are doubtful; see the notes after them.", "structure": {"cell": {"a": 8.017, "c": 22.19}, "sites": [["Cr", "3a", 0, 0, 0], ["Cr", "3a", 0, 0, 0.2003], ["Cr", "3a", 0, 0, 0.507], ["S", "9b", -0.0006, 0.2886, 0.6052], ["S", "9b", 0.0331, 0.6629, 0.773], ["O", "9b", 0.0209, 0.8034, 0.0484], ["O", "9b", 0.0388, 0.2057, 0.9429], ["O", "9b", 0.0847, 0.2265, 0.2478], ["O", "9b", 0.0917, 0.2239, 0.5582], ["O", "9b", 0.1447, 0.4497, 0.3273], ["O", "9b", 0.1667, 0.7261, 0.4371], ["O", "9b", 0.1968, 0.7511, 0.8177], ["O", "9b", 0.2088, 0.7724, 0.126]], "relaxed_in": "r²SCAN+U (U = 1 eV on Cr)", "before_relaxation": {"source": "a calculated one from the Materials Project", "space_group": "R3", "cell": {"a": 8.293, "c": 22.282}, "sites": [["Cr", "3a", 0, 0, 0], ["Cr", "3a", 0, 0, 0.2066], ["Cr", "3a", 0, 0, 0.5057], ["S", "9b", 0.0031, 0.2908, 0.6065], ["S", "9b", 0.0415, 0.6689, 0.774], ["O", "9b", 0.0097, 0.8028, 0.05], ["O", "9b", 0.0345, 0.2047, 0.9434], ["O", "9b", 0.0819, 0.2272, 0.2563], ["O", "9b", 0.0816, 0.2271, 0.557], ["O", "9b", 0.1388, 0.4624, 0.3289], ["O", "9b", 0.1603, 0.7024, 0.4363], ["O", "9b", 0.1909, 0.7462, 0.8216], ["O", "9b", 0.1945, 0.7583, 0.122]]}}, "values": {"formation_energy_eV_per_atom": -1.524, "energy_above_hull_meV_per_atom": 85, "band_gap_eV": 0.0, "states_at_fermi_level_per_eV_per_atom": 0.39, "unenhanced_sommerfeld_coefficient_mJ_per_K2_per_mol_of_atoms": 0.92, "density_g_per_cm3": 2.95, "volume_Å3_per_atom": 12.48, "magnetic_order": "ferromagnetic", "kind_of_order_is_decided_in_this_method": true, "net_moment_μB_per_formula_unit": 2.0, "dimensions_of_bonding": 3, "is_polar": true, "nearest_neighbours_Å": {"S–O": 1.42, "Cr–O": 1.9}, "neighbours": {"Cr1": "6 O at 1.98 Å [CrO₆ octahedron, angles 83 to 101°]", "Cr2 and Cr3": "6 O at 1.90 to 1.93 Å [CrO₆ octahedron]", "S1 and S2": "4 O at 1.42 to 1.51 Å", "O1, O2, O3, O4, O7 and O8": "1 S at 1.48 to 1.51 Å and 1 Cr at 1.90 to 1.98 Å (S–O–Cr 133 to 151°)", "O5 and O6": "1 S at 1.42 Å"}, "lowest_mixture_of_other_formulas": [{"formula": "Cr2(SO4)3", "space_group": "R-3", "share_of_atoms": 0.773, "formation_energy_eV_per_atom": -1.794}, {"formula": "SO3", "space_group": "P2_1/c", "share_of_atoms": 0.182, "formation_energy_eV_per_atom": -1.228, "structure_is_from": "the Materials Project"}, {"formula": "O2", "share_of_atoms": 0.045}], "energy_above_that_mixture_meV_per_atom": 85}, "notes_on_the_results": {"notes": ["DFT reaches this structure both by itself and after a learned potential has taken the relaxation's first steps. No distortion of lower symmetry was looked for, except any that an order of spins or orbitals brings, so the crystal may be unstable against one.", "The states at the Fermi level are averaged over about 0.1 eV. Its bands overlap so little that this average may be what gives it most of them, so they and the Sommerfeld coefficient are only rough.", "Through its 6 O, each Cr shares corners with 6 S. Through its 4 O, each S shares corners with 3 Cr.", "No other structure of this formula was found to lie lower.", "The Cr ions lie on a symmetry axis and, by a rough count from the net moment, may have their d level partly filled. Uniform strains that split it led to no clearly lower state, but no run started from a Jahn–Teller distortion that alternates from ion to ion. So r²SCAN+U could have missed a gap that needs such a distortion, or an order of the orbitals or charges.", "Occupations of the d shells' natural orbitals, out of 1 for each spin, with U = 1 eV on Cr: Cr1, majority 0.94 × 3, 0.29 × 2 and minority 0.22 × 2, 0.09 × 2, 0.08; Cr2, majority 0.95 × 2, 0.57, 0.35 × 2 and minority 0.28 × 2, 0.16, 0.12 × 2; Cr3, majority 0.93 × 2, 0.63, 0.35 × 2 and minority 0.28 × 2, 0.15, 0.11 × 2.", "The electrons with a U may settle in several states, and this is the lowest that a search found in this cell.", "Any gap is under 0.05 eV, as the valence and conduction bands touch or nearly do.", "The crystal comes out as a metal with its U, which suits insulators: a U favours moments, and an order of charges or orbitals that would open a gap can be missed."]}, "run_times": {"relaxation_and_ground_state": ["The learned potential PET-OMat, first guess at the structure, which DFT may not use (33 atoms): 11 s on 4 vCPUs (Intel Xeon).", "r²SCAN+U single point, 34 runs (spin-polarised): from 6 s (33 atoms, 25 k-points) to 3.1 min (132 atoms, 16 k-points, light settings) on 16 vCPUs, summing to 26 min.", "r²SCAN+U single point, 6 runs (33 atoms, 16 k-points, spin-polarised, light settings): 18 to 50 s each on 4 vCPUs (Intel Xeon), summing to 3.9 min.", "r²SCAN+U search for the lowest filling of the orbitals, 3 runs (33 atoms, spin-polarised, light settings): from 44 s (2×2×2 k-mesh) to 73 s (9 k-points) on 4 vCPUs (Intel Xeon), summing to 3.0 min.", "r²SCAN+U relaxation, 7 runs (spin-polarised): from 23 s (33 atoms, 50 k-points, 8 steps) to 6.9 min (66 atoms, 60 k-points, 15 steps) on 16 vCPUs, summing to 18 min.", "r²SCAN+U single point (33 atoms, 4×4×4 k-mesh, light settings): 30 s on 16 vCPUs (Intel Xeon).", "r²SCAN+U single point with band energies, 2 runs (33 atoms, 6×6×6 k-mesh, spin-polarised): 37 s (bands at 25 k-points) and 54 s (bands at 90 k-points) on 16 vCPUs (AMD EPYC).", "Together these used 13 vCPU-hours."]}}